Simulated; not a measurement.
{"material": "amorphous SiO₂/largely crystalline HfO₂ with an oxide layer of 50% Bi and 50% Sc, at 3.6×10¹⁴ cations/cm²", "family": "thinner and thicker dipole layers between amorphous silica and largely crystalline hafnia", "design": {"dopant": "Sc", "codopant": "Bi", "share": 50, "cations": 4}, "added_cations_1e14_per_cm2": {"Bi": 1.81, "Sc": 1.81}, "method": "Learned potentials made this structure. NEP89 quenched the two films, and PET-MAD relaxed them, and then, with every mass set to 25 u, melted the middle of the stack at 5000 K, held it at 3200 K for 4.5 ps, cooled it to 1400 K in 9 ps and then to 100 K, and relaxed it. r²SCAN at 500 eV (PAW, Γ point, dipole correction) then relaxed it for up to 12 steps, towards 0.12 eV/Å. Atoms tagged 0 stayed where the potentials put them, and those tagged 2 moved as one body. The undoped stacks' and crystalline oxides' values were calculated beforehand in the DFT code, with the same PAW files. A threshold shift is the vacuum step of a blank, which is the same stack with a layer of HfO₂, less this stack's. The blank's layer has as many cations as this one. What HSE06 adds to the blank is taken from a blank with eight. No cell was tested for whether bonds still join the silica to the hafnia.", "check_against_measurements": "At this dose the method failed its check. With La, Al and Y, mean shifts from the blank were 0.165 V off, where predicting no shift gives 0.166, though the three came out in the measured order. From the stack with no layer, which wasn't the check's zero, they were 0.05 V off. The measured values were interpolated or scaled from other doses, and the other elements and quantities are unchecked at this one. No measured shift was compared for Bi. Measured with Sc alone, in other stacks: −0.05 V for a whole film of its oxide, with fixed charge taken out (Adachi et al., ECS Transactions 11(4), 157, 2007).", "limits": "There is no silicon channel, gate metal or fixed charge, and the layer was put at the interface by hand. The potentials have no explicit long-range electrostatics. PET-MAD's energies favour large dipoles more than r²SCAN's do, so it probably exaggerates differences between layers. The slab's free faces can set its gap. The melt's height is fixed by an assumed volume for each oxide, which the added thickness mostly repeats.", "note": "This is one small glass. Its step scatters from glass to glass by 0.6 to 1.2 V, depending on the layer, so only the mean of many is a prediction. A state's shares are as the DFT code divides it among the atoms, and another division would give other shares.", "zero_of_the_shifts": "The blank only adds HfO₂ to HfO₂, which should shift nothing, yet its vacuum step lies 0.21 ± 0.05 V from that of the stack with no layer, for an unknown cause. So the zero of these shifts is unsure by about that much, and those from the blank were mostly more negative than the measured ones.", "threshold_shift_of_all_cells_V": {"mean": -0.332, "standard_error": 0.062, "cells": 126, "mean_from_the_stack_with_no_layer": -0.119}, "r2SCAN": {"vacuum_step_hafnia_less_silica_eV": -0.876, "slab_gap_eV": 2.87, "highest_filled_state_shares": {"O": 0.95, "Si": 0.0, "Hf": 0.05, "Bi": 0.0, "Sc": 0.0}, "lowest_empty_state_shares": {"O": 0.4, "Si": 0.02, "Hf": 0.01, "Bi": 0.57, "Sc": 0.0}, "threshold_shift_V": -1.204, "largest_force_left_eV_per_angstrom": 0.071, "dopants": {"Bi": {"effective_coordination_number": 2.55, "oxygen_bond_angstrom": 2.06, "share_of_its_oxygens_on_Si": 0.2, "share_of_its_oxygens_on_Hf": 0.8}, "Sc": {"effective_coordination_number": 4.13, "oxygen_bond_angstrom": 2.032, "share_of_its_oxygens_on_Si": 0.67, "share_of_its_oxygens_on_Hf": 0.44}}, "Si_O_Si_bridges": 41, "oxygens_on_one_Si": 14, "O_O_bonds": 0}, "structure_from_the_learned_potentials": {"cell_angstrom": [10.5, 10.5, 28.0], "elements": "O O O O O Si O Si O O O O Si O Si O Si O Si O O O O Si O Si Si Si O Si O O O Si O Si Si O Si Si O O Si O O Si O Si O O O O O O O Si Si O O O O Si O O O O O O Si O O Si O Hf O O O O Hf Hf O O Hf O O Hf O O Hf O Hf O O O O O Hf O Hf O O O O O O O Hf O O O Hf Hf Hf O O Hf O Hf Hf O O O Hf Hf Hf O O O O O O Hf Hf Hf O O Hf O O O O O O Hf Bi O Bi O O O O O Sc Sc", "tags": "0001011101010110011000000001011011100000001011011100110001011111101111011222212112112211212122221211222212212112211212122211112221121112111112121111111111", "positions_angstrom": [[1.98, 3.914, 7.992], [7.871, 2.614, 8.11], [5.545, 5.747, 6.614], [6.082, 8.619, 10.723], [4.013, 0.08, 6.034], [1.397, 1.446, 11.934], [5.217, 4.264, 10.964], [10.102, 5.853, 11.554], [9.98, 6.447, 5.232], [6.937, 5.134, 17.518], [4.756, 4.007, 8.381], [4.018, 1.935, 14.692], [0.583, 4.335, 8.721], [7.676, 10.287, 12.614], [2.711, 9.531, 12.329], [0.914, 9.46, 8.971], [7.845, 2.907, 6.495], [3.568, 7.648, 17.218], [2.048, 10.469, 9.546], [8.814, 4.104, 5.974], [8.344, 1.584, 5.659], [6.611, 7.559, 8.291], [1.002, 4.284, 5.578], [5.262, 9.753, 6.65], [1.362, 9.98, 6.458], [8.335, 0.04, 6.182], [10.143, 5.045, 6.072], [9.155, 2.962, 12.174], [5.351, 8.254, 6.026], [6.801, 6.617, 15.196], [0.158, 2.335, 12.43], [2.798, 0.661, 8.285], [6.892, 7.512, 13.871], [7.02, 1.067, 13.29], [1.416, 0.007, 12.677], [9.176, 7.733, 5.87], [5.084, 4.227, 6.812], [10.095, 8.07, 7.167], [2.203, 3.553, 6.404], [0.196, 9.522, 7.523], [6.27, 3.27, 6.244], [4.989, 9.603, 8.237], [4.188, 1.409, 13.183], [9.394, 0.018, 7.437], [8.514, 2.549, 10.755], [5.663, 4.908, 9.538], [2.123, 1.965, 6.099], [1.401, 7.186, 13.782], [8.076, 2.442, 13.293], [7.353, 4.604, 9.468], [6.756, 10.362, 6.521], [8.835, 9.25, 5.253], [2.527, 8.066, 12.941], [6.567, 0.889, 14.831], [10.26, 2.956, 8.894], [2.582, 0.539, 6.686], [6.294, 7.138, 6.744], [2.879, 9.615, 10.687], [7.734, 7.048, 6.063], [1.969, 6.372, 15.063], [9.331, 4.555, 12.242], [10.277, 8.558, 15.828], [9.073, 7.069, 11.45], [0.31, 8.313, 14.299], [1.377, 1.227, 10.347], [10.331, 5.324, 7.675], [4.975, 6.472, 9.594], [0.416, 5.176, 10.19], [8.522, 3.321, 9.344], [5.651, 1.675, 12.555], [3.7, 4.014, 5.996], [5.547, 8.177, 9.303], [9.442, 1.761, 15.482], [1.836, 7.342, 21.24], [5.333, 0.659, 22.768], [0.085, 0.972, 20.942], [5.332, 3.466, 22.706], [5.334, 5.898, 15.52], [8.836, 2.092, 21.235], [5.403, 1.203, 16.456], [9.137, 9.632, 16.05], [1.833, 0.659, 22.763], [3.735, 3.533, 18.657], [6.76, 10.426, 17.503], [5.337, 8.719, 22.714], [5.336, 7.343, 21.244], [9.493, 3.963, 16.813], [7.999, 5.494, 15.239], [3.586, 10.008, 22.339], [1.75, 7.803, 19.026], [0.087, 10.01, 22.338], [5.414, 7.901, 18.995], [3.585, 0.974, 20.948], [8.836, 5.907, 22.765], [5.33, 5.906, 22.768], [7.089, 8.751, 20.763], [3.408, 4.076, 15.39], [0.085, 6.226, 20.946], [8.608, 0.85, 17.234], [2.113, 10.412, 19.18], [1.834, 5.906, 22.761], [3.585, 6.226, 20.945], [1.832, 3.466, 22.701], [7.084, 6.227, 20.953], [4.486, 3.023, 16.8], [3.578, 3.496, 20.75], [0.082, 4.755, 22.33], [2.906, 2.133, 12.269], [0.085, 8.746, 20.76], [4.1, 10.468, 17.252], [10.462, 3.463, 18.594], [3.581, 4.756, 22.332], [5.334, 2.092, 21.239], [8.701, 2.178, 19.01], [0.834, 6.187, 12.608], [7.086, 10.009, 22.344], [5.343, 2.291, 19.11], [1.834, 2.091, 21.232], [7.3, 8.726, 18.505], [1.838, 8.717, 22.709], [8.834, 3.468, 22.704], [0.08, 3.497, 20.747], [1.698, 6.694, 17.169], [5.13, 6.295, 17.531], [0.455, 9.578, 18.801], [1.678, 3.246, 15.69], [7.083, 3.5, 20.753], [7.085, 0.977, 20.954], [8.837, 8.718, 22.717], [0.184, 1.124, 17.698], [7.171, 2.438, 16.888], [7.083, 4.757, 22.337], [7.046, 3.577, 18.715], [3.544, 9.119, 18.594], [8.697, 7.353, 18.976], [8.84, 0.66, 22.765], [8.841, 5.853, 17.499], [1.874, 2.816, 19.04], [8.803, 4.662, 19.155], [6.965, 7.484, 16.718], [3.22, 5.143, 17.231], [3.594, 8.75, 20.758], [1.032, 8.963, 16.846], [8.836, 7.345, 21.245], [0.984, 1.276, 15.718], [5.093, 4.954, 19.055], [3.277, 4.51, 11.581], [0.621, 5.349, 18.146], [8.932, 9.972, 18.78], [3.762, 4.557, 13.5], [10.117, 7.05, 16.423], [3.938, 10.301, 13.042], [7.502, 8.325, 12.167], [8.265, 3.436, 15.421]]}, "structure_after_r2SCAN": {"cell_angstrom": [10.5, 10.5, 28.0], "elements": "O O O O O Si O Si O O O O Si O Si O Si O Si O O O O Si O Si Si Si O Si O O O Si O Si Si O Si Si O O Si O O Si O Si O O O O O O O Si Si O O O O Si O O O O O O Si O O Si O Hf O O O O Hf Hf O O Hf O O Hf O O Hf O Hf O O O O O Hf O Hf O O O O O O O Hf O O O Hf Hf Hf O O Hf O Hf Hf O O O Hf Hf Hf O O O O O O Hf Hf Hf O O Hf O O O O O O Hf Bi O Bi O O O O O Sc Sc", "tags": "0001011101010110011000000001011011100000001011011100110001011111101111011222212112112211212122221211222212212112211212122211112221121112111112121111111111", "positions_angstrom": [[1.98, 3.914, 7.992], [7.871, 2.614, 8.11], [5.545, 5.747, 6.614], [6.115, 8.65, 10.686], [4.013, 0.08, 6.034], [1.449, 1.434, 11.887], [5.278, 4.278, 10.93], [10.186, 5.861, 11.508], [9.98, 6.447, 5.232], [7.162, 5.243, 17.274], [4.756, 4.007, 8.381], [4.143, 2.018, 14.543], [0.583, 4.335, 8.721], [7.839, 10.394, 12.416], [2.814, 9.534, 12.248], [0.914, 9.46, 8.971], [7.845, 2.907, 6.495], [3.776, 7.748, 17.007], [2.054, 10.467, 9.53], [8.814, 4.104, 5.974], [8.344, 1.584, 5.659], [6.611, 7.559, 8.291], [1.002, 4.284, 5.578], [5.262, 9.753, 6.65], [1.362, 9.98, 6.458], [8.335, 0.04, 6.182], [10.143, 5.045, 6.072], [9.214, 2.974, 12.116], [5.351, 8.254, 6.026], [7.004, 6.754, 15.012], [0.203, 2.318, 12.383], [2.798, 0.661, 8.285], [7.058, 7.67, 13.7], [7.097, 1.101, 13.14], [1.496, -0.018, 12.604], [9.176, 7.733, 5.87], [5.084, 4.227, 6.812], [10.095, 8.07, 7.167], [2.203, 3.553, 6.404], [0.196, 9.522, 7.523], [6.27, 3.27, 6.244], [4.989, 9.603, 8.237], [4.278, 1.423, 13.062], [9.394, 0.018, 7.437], [8.529, 2.565, 10.722], [5.696, 4.929, 9.511], [2.123, 1.965, 6.099], [1.563, 7.182, 13.639], [8.102, 2.502, 13.214], [7.387, 4.644, 9.416], [6.756, 10.362, 6.521], [8.835, 9.25, 5.253], [2.683, 8.033, 12.776], [6.646, 0.848, 14.66], [10.26, 2.956, 8.894], [2.582, 0.539, 6.686], [6.294, 7.138, 6.744], [2.955, 9.63, 10.609], [7.734, 7.048, 6.063], [2.168, 6.384, 14.908], [9.418, 4.563, 12.193], [10.505, 8.666, 15.64], [9.197, 7.098, 11.368], [0.488, 8.326, 14.116], [1.371, 1.22, 10.307], [10.331, 5.324, 7.675], [4.97, 6.486, 9.575], [0.487, 5.174, 10.159], [8.531, 3.342, 9.322], [5.722, 1.662, 12.382], [3.7, 4.014, 5.996], [5.544, 8.192, 9.291], [9.606, 1.891, 15.267], [2.044, 7.444, 21.007], [5.542, 0.76, 22.535], [0.294, 1.074, 20.708], [5.54, 3.568, 22.472], [5.545, 6.026, 15.318], [9.045, 2.193, 21.002], [5.567, 1.318, 16.291], [9.37, 9.748, 15.846], [2.042, 0.761, 22.53], [3.941, 3.643, 18.442], [6.953, 10.543, 17.313], [5.545, 8.821, 22.481], [5.545, 7.445, 21.011], [9.687, 4.086, 16.607], [8.231, 5.67, 15.02], [3.795, 10.109, 22.106], [1.941, 7.902, 18.802], [0.295, 10.111, 22.104], [5.615, 8.002, 18.778], [3.793, 1.075, 20.714], [9.044, 6.008, 22.532], [5.539, 6.007, 22.534], [7.298, 8.853, 20.529], [3.542, 4.204, 15.225], [0.293, 6.327, 20.712], [8.785, 0.974, 17.015], [2.288, 10.499, 18.982], [2.042, 6.007, 22.528], [3.793, 6.328, 20.712], [2.04, 3.568, 22.467], [7.293, 6.328, 20.719], [4.687, 3.169, 16.585], [3.787, 3.597, 20.517], [0.291, 4.857, 22.097], [2.959, 2.127, 12.182], [0.293, 8.848, 20.526], [4.272, 10.594, 17.082], [10.676, 3.551, 18.37], [3.79, 4.858, 22.098], [5.542, 2.193, 21.005], [8.891, 2.292, 18.77], [0.957, 6.158, 12.516], [7.295, 10.111, 22.11], [5.549, 2.382, 18.867], [2.042, 2.192, 20.999], [7.504, 8.855, 18.303], [2.047, 8.819, 22.476], [9.042, 3.569, 22.471], [0.288, 3.599, 20.514], [1.908, 6.785, 17.0], [5.345, 6.406, 17.331], [0.639, 9.681, 18.581], [1.831, 3.371, 15.553], [7.292, 3.602, 20.519], [7.294, 1.078, 20.721], [9.045, 8.82, 22.484], [0.374, 1.261, 17.477], [7.349, 2.555, 16.641], [7.292, 4.858, 22.103], [7.243, 3.695, 18.485], [3.732, 9.214, 18.385], [8.913, 7.486, 18.766], [9.048, 0.762, 22.532], [9.06, 5.973, 17.321], [2.088, 2.907, 18.812], [9.008, 4.771, 18.946], [7.167, 7.614, 16.517], [3.427, 5.26, 17.068], [3.802, 8.851, 20.525], [1.278, 9.1, 16.613], [9.045, 7.447, 21.012], [1.139, 1.398, 15.499], [5.339, 5.046, 18.838], [3.314, 4.518, 11.445], [0.837, 5.432, 17.958], [9.125, 10.099, 18.564], [3.853, 4.654, 13.328], [10.355, 7.177, 16.282], [4.015, 10.315, 12.982], [7.654, 8.425, 12.012], [8.441, 3.609, 15.232]]}, "run_times": ["melt and quench of 2 cells with the learned potential PET-MAD, 64 runs (154 atoms): 2,175 to 4,203 s each on 4 vCPUs (AMD EPYC, Intel Xeon).", "r²SCAN relaxation, 128 runs (154 atoms): 75 to 1,168 s each on 16 vCPUs (AMD EPYC, Intel Xeon).", "HSE06 single point, 4 runs (154 atoms): 345 to 671 s each on 16 vCPUs (AMD EPYC, Intel Xeon)."]}